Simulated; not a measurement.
{"formula": "Y6Ag5Al", "space_group": "Cmmm", "property": "optical response and colour of a metal", "method": {"name": "r²SCAN", "program": "dft", "known_error": "In our tests on 21 metals, its reflectance near 633 nm missed the measured one by 4 percentage points in the median, but by 19 to 28 in copper, TiN and AuAl₂, and in an earlier test by 38 in VN."}, "notes": ["The spectrum is that of independent particles, without local fields or spin–orbit coupling. The free electrons' damping isn't calculated, but taken as 0.1 eV. The transitions between bands are smeared by 0.1 eV, and their lifetimes, which would smooth peaks and dips, are left out.", "A reflectance is a flat surface's at normal incidence, and the colour is that of its mirror reflection in daylight. They and ε are means over polarisations. The film is free-standing and has that mean ε, and the sunlight is AM1.5G. The sphere is far smaller than the wavelength, and a value for a range is a mean over photon energy. The dip is the lowest clear local minimum from 390 to 750 nm, and its place is only rough.", "r²SCAN puts the filled d bands of Ag too high, so any transitions from them begin too low, in a true metal by some tenths of an eV.", "The lowest plasmon is taken as the first energy at which ε₁ rises through zero with an ε₂ under 2, or under 5 if that zero is sharp. The strongest peak of energy loss can lie far higher. Over 8 eV ε₁ often grazes zero, so the plasmon can be many eV wide, and another zero could have counted. Its energy hasn't been tested against measurement."], "structure": {"cell": {"a": 5.105, "b": 15.363, "c": 7.308}, "sites": [["Y", "4k", 0, 0, 0.247], ["Y", "8n", 0, 0.3326, 0.2503], ["Ag", "2b", 0.5, 0, 0], ["Ag", "4i", 0, 0.1682, 0], ["Ag", "4j", 0, 0.1596, 0.5], ["Al", "2c", 0.5, 0, 0.5]], "relaxed_in": "r²SCAN", "starting_structure": "a calculated one from the Alexandria database"}, "values": {"unscreened_plasma_energy_of_free_electrons_eV": 3.16, "least_unscreened_plasma_energy_over_polarisations_eV": 3.0, "polarisation_of_plasmon_and_onset": "none, as they are those of the mean ε", "lowest_plasmon_eV": 11.5, "interband_onset_eV": null, "reflectance_percent": {"450 nm": 38, "550 nm": 46, "633 nm": 49, "650 nm": 50}, "permittivity_at_633_nm": {"ε1": -2.9, "ε2": 10}, "dip_in_reflectance": {"wavelength_nm": 390, "reflectance_percent": 34}, "interband_ε2": {"0.5 eV": 77, "0.75 eV": 47, "1 eV": 27, "1.25 eV": 16, "1.5 eV": 12, "2 eV": 10, "3 eV": 7.3, "5 eV": 4.8}, "plasmonic_quality_−ε1/ε2_at_633_nm": 0.28, "colour_CIELAB": {"L*": 73, "a*": 1, "b*": 9, "C*": 9}, "sunlight_absorbed_by_an_opaque_piece_percent": 42, "daylight_through_a_10_nm_film_percent": 42, "width_of_hyperbolic_range_eV": 0.0, "absorption_of_a_small_sphere_in_water_um2_per_um3": {"400 to 700 nm": 27, "700 to 1350 nm": 8.4}, "mean_interband_ε2_from_800_to_2500_nm": 32}, "ground_state": {"method": "r²SCAN", "program": "dft", "energy_above_hull_meV_per_atom": 3, "magnetic_order": "none"}, "notes_on_the_results": {"notes": ["The free electrons' plasma energy is 3.16 eV (3.3 along a, 3.0 along b and 3.2 along c). The mean ε₁ first rises through zero at 2.63 eV, but with an ε₂ of 8.0 that is too damped to count as a plasmon. The lowest zero that is sharp, or has little loss, is the plasmon at 11.50 eV.", "Up to 8 eV, the mean ε₂ of the transitions between bands has a local peak of 6.7 at 5.8 eV. It is already over 1 at 0.3 eV, the lowest energy that is looked at, so no onset is given. A clear window, in which it stays under 1 just above the plasmon, is looked for only where the plasmon lies under 5 eV.", "At 633 nm, depending on the polarisation, it reflects 51% along a, 51% along b and 47% along c, a contrast of 4 points.", "Between 0.5 and 5 eV, a small sphere of it in water absorbs with its most prominent peak at 4.96 eV, where its cross-section for each volume is 79 μm² per μm³ and ε is −0.79 + 4.9i for the polarisation that absorbs most. The sphere's plasmon needs ε₁ near −3.5 and a small ε₂.", "From 2.54 eV to 2.78 eV, ε₁ is negative for one polarisation and positive for another, and that is the widest of several such stretches. But to count as hyperbolic it has to be larger in size than ε₂ in both, and no such range is 0.05 eV wide. Within that stretch it comes nearest at 2.67 eV, where ε is 0.20 + 8.3i along a, 0.63 + 8.0i along b and −0.62 + 7.7i along c."]}, "run_times": {"this_property": ["r²SCAN single point with independent-particle optics (12 atoms, 192 k-points, 96-point k-mesh for the optics, 194 bands, k·p interpolation between the k-points): 1.9 min on 4 vCPUs (AMD EPYC)."]}}